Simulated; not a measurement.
{"material": "amorphous SiO₂/largely crystalline HfO₂ with an oxide layer of 75% Ca and 25% W", "family": "dipole layers between amorphous silica and largely crystalline hafnia", "design": {"dopant": "W", "codopant": "Ca", "share": 75}, "added_cations_1e14_per_cm2": {"Ca": 5.44, "W": 1.81}, "method": "Learned potentials made this structure. NEP89 quenched the two films, and PET-MAD relaxed them, and then, with every mass set to 25 u, melted the middle of the stack at 5000 K, held it at 3200 K for 4.5 ps, cooled it to 1400 K in 9 ps and then to 100 K, and relaxed it. r²SCAN at 500 eV (PAW, Γ point, dipole correction) then relaxed it for up to 12 steps, towards 0.12 eV/Å. Atoms tagged 0 stayed where the potentials put them, and those tagged 2 moved as one body. The undoped stacks' and crystalline oxides' values were calculated beforehand in the DFT code, with the same PAW files. A threshold shift is the vacuum step of a blank, which is the same stack with a layer of HfO₂, less this stack's.", "check_against_measurements": "This method missed its check: for six elements, differences between mean shifts were 0.32 V off, where 0.25 was allowed and predicting no change gives 0.44. That supports a large change's direction, and not its size. The other quantities are unchecked. No measured shift was compared for Ca. No measured shift was compared for W.", "limits": "There is no silicon channel, gate metal or fixed charge, and the layer was put at the interface by hand. The potentials have no explicit long-range electrostatics. PET-MAD's energies favour large dipoles more than r²SCAN's do, so it probably exaggerates differences between layers. The slab's free faces can set its gap. The melt's height is fixed by an assumed volume for each oxide, which the added thickness mostly repeats.", "note": "This is one small glass. Its step scatters from glass to glass by 0.6 to 1.2 V, depending on the layer, so only the mean of many is a prediction. A state's shares are as the DFT code divides it among the atoms, and another division would give other shares.", "zero_of_the_shifts": "The blank only adds HfO₂ to HfO₂, which should shift nothing, yet its vacuum step lies 0.26 ± 0.05 V from that of the stack with no layer, for an unknown cause. So the zero of these shifts is unsure by about that much, and those from the blank were mostly more negative than the measured ones.", "threshold_shift_of_all_cells_V": {"mean": -0.67, "standard_error": 0.084, "cells": 128, "mean_from_the_stack_with_no_layer": -0.406}, "r2SCAN": {"vacuum_step_hafnia_less_silica_eV": -1.908, "slab_gap_eV": 2.402, "highest_filled_state_shares": {"O": 0.94, "Si": 0.04, "Hf": 0.0, "W": 0.0, "Ca": 0.02}, "lowest_empty_state_shares": {"O": 0.35, "Si": 0.02, "Hf": 0.02, "W": 0.6, "Ca": 0.01}, "threshold_shift_V": 0.364, "largest_force_left_eV_per_angstrom": 0.067, "dopants": {"Ca": {"effective_coordination_number": 5.16, "oxygen_bond_angstrom": 2.363, "share_of_its_oxygens_on_Si": 0.59, "share_of_its_oxygens_on_Hf": 0.41}, "W": {"effective_coordination_number": 4.63, "oxygen_bond_angstrom": 1.841, "share_of_its_oxygens_on_Si": 0.3, "share_of_its_oxygens_on_Hf": 0.5}}, "Si_O_Si_bridges": 42, "oxygens_on_one_Si": 12, "O_O_bonds": 0}, "structure_from_the_learned_potentials": {"cell_angstrom": [10.5, 10.5, 29.0], "elements": "O Si Si Si O O O Si O O O O O O O Si O O Si Si O O Si O O Si O O Si O Si O Si O Si O O O Si O O O O O Si Si O O O Si O O O O Si O O Si O O O O O Si O Si O Si Si Si O O O O O Hf O Hf O O Hf Hf Hf Hf Hf O O O Hf O O O O Hf O Hf O O O O O O O O O O O O O Hf O Hf Hf O Hf Hf O O O O Hf Hf O O O Hf O O Hf O Hf Hf Hf O O O Hf O O O O Hf O O O O O O W Ca Ca O O Ca O Ca O O O O Ca W Ca O", "tags": "11101010011010101100010010001110100001111110111101101010100001010011101011112111111121212122222122121222122212212221111121112221112222112212212111111111111111111111", "positions_angstrom": [[2.406, 7.789, 14.183], [7.334, 9.32, 10.314], [3.048, 6.067, 10.442], [6.634, 8.382, 7.384], [6.023, 0.442, 13.485], [3.826, 2.789, 8.699], [8.084, 0.239, 10.302], [9.465, 2.589, 8.152], [0.504, 2.255, 7.688], [6.944, 5.651, 11.226], [0.477, 8.83, 10.115], [0.215, 10.23, 7.645], [8.275, 8.19, 10.97], [9.564, 5.928, 5.964], [6.109, 9.409, 11.372], [0.152, 10.073, 6.01], [6.449, 2.785, 14.919], [8.259, 7.224, 15.791], [8.408, 1.641, 5.715], [4.251, 2.934, 7.159], [5.741, 6.997, 7.386], [4.358, 8.879, 13.11], [5.97, 5.375, 7.307], [7.142, 5.053, 6.243], [2.899, 6.989, 11.793], [5.689, 0.572, 5.977], [8.088, 7.968, 6.841], [10.138, 7.206, 8.275], [9.012, 1.371, 10.999], [2.776, 4.478, 10.569], [5.856, 5.178, 10.206], [8.391, 1.663, 7.35], [3.77, 3.165, 10.298], [6.766, 9.087, 8.826], [2.854, 0.858, 6.023], [1.548, 0.157, 5.35], [4.211, 0.313, 5.307], [1.423, 0.696, 9.84], [0.433, 7.274, 9.67], [5.279, 3.714, 10.722], [4.588, 6.214, 9.961], [10.028, 8.4, 12.996], [8.404, 2.081, 12.276], [4.683, 4.481, 6.86], [3.096, 7.096, 15.536], [2.904, 8.31, 12.707], [8.591, 6.418, 13.183], [9.407, 2.351, 9.761], [3.076, 2.492, 6.098], [6.496, 1.118, 15.004], [10.219, 6.538, 10.965], [6.43, 4.784, 8.742], [1.923, 6.682, 9.44], [9.149, 4.119, 7.755], [7.529, 6.903, 14.357], [2.651, 0.53, 7.633], [1.22, 2.014, 16.201], [9.586, 7.378, 6.741], [9.504, 0.503, 5.316], [8.792, 3.213, 5.316], [6.974, 1.133, 5.126], [3.387, 1.985, 11.262], [6.045, 9.573, 6.471], [5.856, 9.386, 12.944], [5.433, 1.809, 7.013], [8.686, 4.574, 6.261], [10.285, 0.463, 11.667], [0.991, 10.099, 10.942], [9.271, 7.409, 11.984], [1.196, 0.878, 8.267], [6.826, 8.376, 13.869], [10.424, 8.464, 5.844], [8.068, 5.19, 19.422], [8.344, 2.704, 20.254], [2.791, 2.755, 18.137], [8.526, 6.809, 18.244], [10.105, 1.275, 22.059], [3.085, 4.019, 19.713], [4.944, 7.863, 20.208], [1.327, 2.682, 20.239], [6.589, 9.207, 19.719], [10.009, 4.166, 19.705], [10.126, 9.343, 19.746], [4.759, 6.633, 18.158], [6.605, 5.054, 23.447], [1.345, 5.191, 19.933], [4.856, 9.006, 23.812], [4.774, 2.707, 20.199], [4.856, 7.638, 22.341], [10.068, 0.248, 18.212], [3.101, 3.804, 21.861], [6.605, 6.522, 22.053], [10.108, 3.803, 21.864], [10.104, 5.052, 23.45], [3.103, 1.274, 22.056], [8.341, 1.304, 18.647], [4.852, 3.757, 23.812], [1.358, 9.003, 23.813], [6.572, 7.636, 18.143], [10.104, 6.522, 22.057], [4.804, 10.326, 19.544], [1.357, 3.756, 23.824], [1.354, 0.945, 23.874], [8.355, 0.949, 23.873], [3.134, 7.805, 18.486], [8.351, 6.201, 23.871], [6.612, 3.801, 21.864], [4.856, 0.947, 23.866], [7.91, 0.47, 15.328], [4.855, 2.388, 22.34], [6.612, 9.051, 21.858], [1.181, 1.51, 18.594], [1.354, 7.637, 22.338], [1.354, 6.199, 23.871], [8.356, 7.64, 22.339], [1.326, 6.728, 18.487], [6.778, 2.602, 18.208], [4.842, 4.152, 13.389], [10.033, 2.741, 18.329], [1.251, 7.923, 20.203], [10.105, 10.3, 23.444], [3.181, 9.256, 19.818], [1.478, 10.458, 19.889], [2.86, 5.294, 17.915], [3.107, 6.523, 22.057], [6.607, 10.303, 23.443], [10.107, 9.052, 21.857], [5.345, 0.562, 15.957], [6.511, 3.817, 19.745], [8.397, 7.878, 20.043], [1.354, 2.39, 22.348], [8.357, 2.392, 22.346], [3.104, 10.299, 23.443], [8.36, 3.757, 23.822], [3.902, 3.058, 15.606], [10.141, 5.53, 18.091], [3.104, 5.052, 23.448], [6.608, 1.274, 22.053], [8.368, 10.452, 20.166], [4.857, 6.2, 23.874], [8.358, 9.006, 23.814], [2.22, 4.095, 16.303], [3.104, 9.051, 21.856], [5.507, 5.13, 16.809], [6.53, 5.65, 14.455], [7.025, 10.331, 18.083], [1.75, 7.16, 16.451], [2.838, 0.443, 14.442], [1.784, 0.342, 15.819], [0.109, 6.97, 14.888], [9.388, 10.449, 13.758], [10.136, 8.037, 18.154], [4.445, 7.68, 16.205], [4.837, 1.427, 17.939], [3.464, 5.498, 15.216], [4.042, 1.929, 13.235], [0.415, 9.834, 15.362], [4.917, 5.145, 19.529], [2.075, 9.553, 12.035], [2.541, 0.009, 17.451], [6.484, 9.08, 16.289], [5.208, 4.301, 15.14], [7.205, 4.016, 12.591], [0.793, 4.796, 15.335]]}, "structure_after_r2SCAN": {"cell_angstrom": [10.5, 10.5, 29.0], "elements": "O Si Si Si O O O Si O O O O O O O Si O O Si Si O O Si O O Si O O Si O Si O Si O Si O O O Si O O O O O Si Si O O O Si O O O O Si O O Si O O O O O Si O Si O Si Si Si O O O O O Hf O Hf O O Hf Hf Hf Hf Hf O O O Hf O O O O Hf O Hf O O O O O O O O O O O O O Hf O Hf Hf O Hf Hf O O O O Hf Hf O O O Hf O O Hf O Hf Hf Hf O O O Hf O O O O Hf O O O O O O W Ca Ca O O Ca O Ca O O O O Ca W Ca O", "tags": "11101010011010101100010010001110100001111110111101101010100001010011101011112111111121212122222122121222122212212221111121112221112222112212212111111111111111111111", "positions_angstrom": [[2.058, 7.877, 14.087], [7.162, 9.372, 10.336], [2.995, 6.058, 10.472], [6.634, 8.382, 7.384], [5.863, 0.504, 13.366], [3.826, 2.789, 8.699], [7.888, 0.298, 10.412], [9.465, 2.589, 8.152], [0.504, 2.255, 7.688], [6.878, 5.665, 11.23], [0.292, 8.867, 10.104], [0.215, 10.23, 7.645], [8.052, 8.222, 11.004], [9.564, 5.928, 5.964], [5.846, 9.409, 11.289], [0.152, 10.073, 6.01], [6.024, 2.92, 14.664], [7.804, 7.254, 15.789], [8.408, 1.641, 5.715], [4.251, 2.934, 7.159], [5.741, 6.997, 7.386], [4.133, 8.972, 13.169], [5.97, 5.375, 7.307], [7.142, 5.053, 6.243], [2.902, 6.984, 11.828], [5.689, 0.572, 5.977], [8.088, 7.968, 6.841], [10.138, 7.206, 8.275], [8.898, 1.419, 11.003], [2.733, 4.462, 10.559], [5.812, 5.194, 10.186], [8.391, 1.663, 7.35], [3.748, 3.161, 10.301], [6.766, 9.087, 8.826], [2.854, 0.858, 6.023], [1.548, 0.157, 5.35], [4.211, 0.313, 5.307], [1.358, 0.713, 9.845], [0.325, 7.296, 9.716], [5.244, 3.74, 10.746], [4.521, 6.196, 9.931], [9.774, 8.49, 12.99], [8.312, 2.133, 12.294], [4.683, 4.481, 6.86], [2.638, 7.207, 15.47], [2.727, 8.338, 12.672], [8.359, 6.496, 13.224], [9.344, 2.347, 9.755], [3.076, 2.492, 6.098], [6.17, 1.276, 14.882], [10.047, 6.598, 11.001], [6.43, 4.784, 8.742], [1.821, 6.702, 9.551], [9.149, 4.119, 7.755], [7.19, 6.955, 14.298], [2.651, 0.53, 7.633], [0.714, 2.051, 16.079], [9.586, 7.378, 6.741], [9.504, 0.503, 5.316], [8.792, 3.213, 5.316], [6.974, 1.133, 5.126], [3.381, 1.973, 11.26], [6.045, 9.573, 6.471], [5.614, 9.456, 12.862], [5.433, 1.809, 7.013], [8.686, 4.574, 6.261], [10.156, 0.5, 11.654], [0.84, 10.128, 10.917], [9.059, 7.458, 11.994], [1.196, 0.878, 8.267], [6.58, 8.457, 13.808], [10.424, 8.464, 5.844], [7.488, 5.328, 19.252], [7.768, 2.845, 20.084], [2.231, 2.881, 18.003], [7.978, 6.944, 18.071], [9.521, 1.443, 21.902], [2.534, 4.162, 19.573], [4.402, 8.013, 20.051], [0.738, 2.838, 20.086], [6.026, 9.371, 19.565], [9.433, 4.308, 19.544], [9.543, 9.481, 19.592], [4.237, 6.808, 18.098], [6.021, 5.222, 23.29], [0.784, 5.335, 19.797], [4.272, 9.174, 23.655], [4.205, 2.854, 20.04], [4.272, 7.806, 22.184], [9.512, 0.383, 18.063], [2.517, 3.972, 21.704], [6.021, 6.69, 21.896], [9.524, 3.971, 21.707], [9.52, 5.22, 23.293], [2.519, 1.442, 21.899], [7.772, 1.446, 18.449], [4.268, 3.925, 23.655], [0.774, 9.171, 23.656], [6.034, 7.817, 18.011], [9.52, 6.69, 21.9], [4.237, 10.485, 19.422], [0.773, 3.924, 23.667], [0.77, 1.113, 23.717], [7.771, 1.117, 23.716], [2.578, 7.924, 18.407], [7.767, 6.369, 23.714], [6.028, 3.969, 21.707], [4.272, 1.115, 23.709], [7.577, 0.714, 15.348], [4.272, 2.556, 22.183], [6.028, 9.219, 21.701], [0.602, 1.657, 18.464], [0.77, 7.805, 22.181], [0.77, 6.367, 23.714], [7.772, 7.808, 22.182], [0.773, 6.863, 18.367], [6.216, 2.757, 18.026], [4.273, 4.356, 13.322], [9.47, 2.887, 18.165], [0.668, 8.083, 20.057], [9.521, 10.468, 23.287], [2.592, 9.446, 19.654], [0.887, 10.622, 19.773], [2.332, 5.422, 17.805], [2.523, 6.691, 21.9], [6.023, 10.471, 23.286], [9.523, 9.22, 21.7], [4.912, 0.737, 15.708], [5.954, 3.955, 19.583], [7.84, 8.04, 19.895], [0.77, 2.558, 22.191], [7.773, 2.56, 22.188], [2.52, 10.467, 23.286], [7.776, 3.925, 23.665], [3.532, 3.154, 15.563], [9.587, 5.672, 17.967], [2.52, 5.22, 23.291], [6.025, 1.442, 21.896], [7.783, 10.615, 19.983], [4.273, 6.367, 23.717], [7.774, 9.174, 23.657], [1.794, 4.179, 16.216], [2.52, 9.219, 21.699], [5.04, 5.31, 16.689], [6.159, 5.728, 14.317], [6.407, 10.498, 17.915], [1.283, 7.323, 16.351], [2.34, 0.477, 14.378], [1.294, 0.378, 15.762], [-0.311, 7.047, 14.838], [8.98, 10.555, 13.684], [9.589, 8.174, 18.002], [3.957, 7.831, 16.151], [4.309, 1.541, 17.746], [3.003, 5.615, 15.163], [3.7, 1.94, 13.316], [-0.076, 9.872, 15.331], [4.363, 5.287, 19.412], [1.943, 9.555, 11.952], [2.063, 0.083, 17.406], [5.926, 9.195, 16.141], [4.759, 4.463, 15.022], [7.012, 3.992, 12.586], [0.328, 4.878, 15.328]]}, "run_times": ["melt and quench of 2 cells with the learned potential PET-MAD, 64 runs (164 atoms): 2,000 to 4,723 s each on 4 vCPUs (AMD EPYC, Intel Xeon).", "r²SCAN relaxation, 128 runs (164 atoms): 108 to 701 s each on 16 vCPUs (AMD EPYC, Intel Xeon).", "HSE06 single point, 4 runs (164 atoms): 412 to 460 s each on 16 vCPUs (AMD EPYC)."]}